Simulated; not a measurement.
{"formula": "TaNbNiRh", "space_group": "P4mm", "property": "orbital make-up of the electronic states", "method": {"name": "r²SCAN, with Löwdin's projections of the states", "program": "our DFT code", "known_error": "In our tests on 61 crystals, our DFT code and VASP agreed within 0.05 eV on a centre and 1 point on a share nine times in ten, but another choice of orbitals often changes a share by 10 to 60% of itself, and typically moves a centre by 0.1 eV, or by 0.3 for an early metal's d and 0.7 for a metal's p."}, "notes": ["Our DFT code projects the states on free atoms' orbitals, made orthogonal by Löwdin's method, and our own script averages over energy, so counts and shares are approximate.", "A shell's centre is the mean energy of the middle 80% of its filled states, over all its element's atoms, and its marks are the means around their 10% and 90% points. Its count includes its share of the bonds, so a formally empty shell has one too.", "Energies are from the Fermi level, and states are counted down to −12 eV, or −17 for Ta 5d and Nb 4d. A shell may have gaps between its marks, so its centre is a mean and needn't be a level. Weight in a distant band can pull a mark far out, and the centre too.", "Densities of states are of both spins, and are converged to about 5%, except beside narrow peaks and in dips. Those at the Fermi level are averaged over about 0.1 eV, so beside a steep edge they take in its tail.", "The rest of the states lies in shells that aren't named, such as most elements' outer s, or in no orbital, as between the atoms. Most metals' empty p shells aren't projected on, so their neighbours' counts and shares take in part of that weight.", "These states are calculated without spin–orbit coupling, which would split Ta 5d."], "structure": {"cell": {"a": 3.188, "c": 5.961}, "sites": [["Ta", "1a", 0, 0, 0], ["Nb", "1b", 0.5, 0.5, 0.308], ["Ni", "1a", 0, 0, 0.5121], ["Rh", "1b", 0.5, 0.5, 0.767]], "relaxed_in": "r²SCAN", "starting_structure": "a calculated one from the Alexandria database"}, "values": {"filled_shells": {"Ta 5d": {"electrons_per_atom": 3.9, "centre_eV": -2.7, "lower_mark_eV": -4.8, "upper_mark_eV": -0.6}, "Nb 4d": {"electrons_per_atom": 4.3, "centre_eV": -2.59, "lower_mark_eV": -4.7, "upper_mark_eV": -0.7}, "Ni 3d": {"electrons_per_atom": 8.8, "centre_eV": -2.02, "lower_mark_eV": -3.7, "upper_mark_eV": -0.8}, "Rh 4d": {"electrons_per_atom": 8.3, "centre_eV": -3.1, "lower_mark_eV": -4.8, "upper_mark_eV": -0.9}}, "states_at_the_fermi_level_per_eV_per_atom": 0.52, "mean_states_per_eV_per_atom_in_ranges_from_the_fermi_level": {"−1.5 to 0 eV": 1.21, "−0.3 to 0 eV": 0.61, "0 to 0.3 eV": 0.47, "0 to 1.5 eV": 0.73}, "shares_at_the_fermi_level_percent": {"Nb 4d": 23, "Rh 4d": 23, "Ta 5d": 19, "Ni 3d": 16, "the rest": 19}, "states_at_the_fermi_level_per_eV_per_atom_of_its_element": {"Ta 5d": 0.4, "Nb 4d": 0.49, "Ni 3d": 0.34, "Rh 4d": 0.47}}, "ground_state": {"method": "r²SCAN", "program": "our DFT code", "energy_above_hull_meV_per_atom": 66, "magnetic_order": "none"}, "notes_on_the_results": {"notes": ["Within 1.5 eV of the Fermi level the density of states, per eV and atom and averaged over about 0.1 eV, is highest (1.81) at −1.45 eV. It stays above half of that from −2.78 to −0.48 eV, which reaches beyond those 1.5 eV. Within 1.5 eV of the Fermi level it is lowest (0.46) at +0.20 eV."]}, "run_times": {"this_property": ["Our DFT code, r²SCAN single point with density of states (4 atoms, 726 k-points, 4,851-point k-mesh for the density of states): 33 s on 4 vCPUs (AMD EPYC)."]}}